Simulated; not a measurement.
{"formula": "MgZrRhCu", "space_group": "F-43m", "property": "plasma frequency and Fermi velocity", "method": {"name": "r²SCAN", "program": "The DFT code and BoltzTraP2 26.3.1", "known_error": "In our tests on 28 metals, its plasma frequencies missed the measured ones by 13% in the median and were mostly too high, most of all in the magnets Fe and FeSn, at 1.7 and 2.6 times the measured."}, "notes": ["BoltzTraP2 interpolated the bands from 120 irreducible k-points. The sums over the Fermi surface are at 300 K, without spin–orbit coupling. The plasma frequency is Drude's, unscreened. All electrons are taken to have one mean free path λ, which isn't calculated. Correlations that make electrons heavier are left out."], "values": {"plasma_frequency_eV": 5.18, "rms_fermi_velocity_1e5_m_per_s": 4.87, "resistivity_times_mean_free_path_1e-16_ohm_m2": 9.14}, "structure": {"cell": {"a": 6.384}, "sites": [["Mg", "4a", 0, 0, 0], ["Zr", "4b", 0.5, 0.5, 0.5], ["Rh", "4c", 0.25, 0.25, 0.25], ["Cu", "4d", 0.75, 0.75, 0.75]], "relaxed_in": "r²SCAN", "starting_structure": "a calculated one from the Alexandria database"}, "ground_state": {"method": "r²SCAN", "program": "dft", "energy_above_hull_meV_per_atom": 74, "magnetic_order": "none"}, "notes_on_the_results": {"notes": ["On their own k-mesh, these sums have 0.70 states per eV and atom at the Fermi level."]}, "run_times": {"this_property": ["r²SCAN single point with band energies, 3 runs (4 atoms, 9×9×9 k-mesh): from 6 s (bands at 47 k-points) to 18 s (bands at 320 k-points) on 4 vCPUs (AMD EPYC), summing to 34 s.", "BoltzTraP2, band interpolation and Boltzmann transport, 2 runs (4 atoms, 3 bands): 5 s (47 irreducible k-points) and 5 s (120 irreducible k-points) on 4 vCPUs (AMD EPYC).", "Together these used 2.9 vCPU-minutes."]}}